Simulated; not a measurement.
{"formula": "Na3La9O3(BO3)8", "space_group": "P-62m", "property": "surface energy and band edges", "of": {"face": "(1 0 -1 2)", "termination": "O (out of O2B), with half a plane of O at 0.31 Å, LaO at 0.44 Å, OB (out of O2B) at 0.60 Å and NaLaO4B2 at 1.04 Å beneath it as cut"}, "method": {"name": "r²SCAN on a slab, with HSE06 for the band edges that are marked so", "program": "dft", "known_error": "In our tests on ten faces, ionisation energies were on average 0.4 eV off in HSE06 and 0.8 in r²SCAN, and up to 1.1 and 1.7 too low (MgO), and seven faces' affinities 0.3 and 0.4 eV off on average, and up to 0.9 and 1.2; the surface energy is untested."}, "notes": ["The band edges are the crystal's own, and leave out the face's states in the gap.", "The cut isn't flat, but goes round some atoms.", "The cut breaks 17.8 La–O (2.45 to 2.76 Å) and 2.5 Na–O (2.48 to 2.65 Å) bonds per nm², for the two new faces together.", "The slab is bare and stoichiometric. A learned potential (PET-OMat) chose its cut and starting positions, from which r²SCAN relaxed it, with its middle held. A reconstruction may have been missed.", "The remaining notes are on the crystal's structure and ground state.", "The gap in r²SCAN is typically 20 to 30% too narrow, by our tests."], "caution": "Some of these results are doubtful; see the notes after them.", "values": {"surface_energy_J_per_m2": 0.89, "ionisation_energy_eV": 5.56, "electron_affinity_eV": 1.02, "ionisation_energy_hse06_eV": 6.34, "electron_affinity_hse06_eV": 0.65, "gap_at_face_eV": 3.76, "filled_surface_states_above_valence_top_eV": 0.27, "empty_surface_states_below_conduction_bottom_eV": 0.51, "tensile_surface_stress_averaged_over_directions_N_per_m": 0.3, "outer_atoms_move_out_from_slab_middle_A": {"O": -0.5}}, "structure": {"cell": {"a": 8.901, "c": 8.697}, "sites": [["Na", "3f", 0.3342, 0, 0], ["La", "3g", 0.2832, 0, 0.5], ["La", "6i", 0.652, 0, 0.2331], ["B", "2c", "1/3", "2/3", 0], ["B", "2e", 0, 0, 0.2081], ["B", "4h", "1/3", "2/3", 0.3227], ["O", "3g", 0.7427, 0, 0.5], ["O", "6i", 0.1552, 0, 0.2106], ["O", "6j", 0.1833, 0.6781, 0], ["O", "12l", 0.1794, 0.5134, 0.3169]], "relaxed_in": "r²SCAN", "starting_structure": "a measured one from the Crystallography Open Database", "slab": {"atoms": 235, "thickness_A": 18.9, "surface_cell": {"a": 8.9, "b": 17.7, "gamma": 90.0}}}, "ground_state": {"method": "r²SCAN", "program": "dft", "energy_above_hull_meV_per_atom": 0, "magnetic_order": "none"}, "notes_on_the_results": {"notes": ["Relaxing moves O atoms by up to 1.0 Å, so the values are of a face that has rearranged, and may no longer end as it was cut."]}, "run_times": {"this_property": ["The learned potential PET-OMat, first guess at the structure, which DFT may not use (47 atoms): 15 s on 4 vCPUs (AMD EPYC).", "The learned potential PET-OMat, screening and relaxations of candidate slabs, 7 runs: from 9 s (at most 128 atoms) to 12 min (at most 200 atoms, 8 faces) on 16 vCPUs, summing to 29 min.", "r²SCAN relaxation in a fixed cell, 4 runs (cell with vacuum): from 85 s (94 atoms, 4 k-points, 8 steps) to 4.0 min (235 atoms, 2 k-points, 8 steps) on 16 vCPUs (Intel Xeon), summing to 10 min.", "r²SCAN single point, 16 runs: from 31 s (47 atoms, 42 k-points) to 20 min (235 atoms, 25 k-points, cell with vacuum) on 16 vCPUs (Intel Xeon), summing to 79 min.", "r²SCAN single point, 4 runs (47 atoms): from 41 s (3×3×3 k-mesh) to 83 s (30 k-points) on 4 vCPUs (Intel Xeon), summing to 4.3 min.", "r²SCAN single point with band energies, 2 runs (cell with vacuum): 5.3 min (141 atoms, 9 k-points, bands at 20 k-points) and 18 min (235 atoms, 6 k-points, bands at 14 k-points) on 16 vCPUs (Intel Xeon).", "r²SCAN single point with band energies (47 atoms, 3×3×3 k-mesh, bands at 1 k-point): 43 s on 4 vCPUs (Intel Xeon).", "HSE06 single point, 3 runs: from 67 s (47 atoms, 3×3×3 k-mesh) to 12 min (141 atoms, 2 k-points, cell with vacuum) on 16 vCPUs (Intel Xeon), summing to 17 min.", "Together these used 42 vCPU-hours.", "These runs were for 5 cuts of its faces together."]}}